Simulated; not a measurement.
{"formula": "Sc4Co3Zn", "space_group": "P4/mmm", "property": "plasma frequency and Fermi velocity", "method": {"name": "r²SCAN", "program": "The DFT code and BoltzTraP2 26.3.1", "known_error": "In our tests on 28 metals, its plasma frequencies missed the measured ones by 13% in the median and were mostly too high, most of all in the magnets Fe and FeSn, at 1.7 and 2.6 times the measured."}, "notes": ["BoltzTraP2 interpolated the bands from 990 irreducible k-points. The sums over the Fermi surface are at 300 K, without spin–orbit coupling. The plasma frequency is Drude's, unscreened. All electrons are taken to have one mean free path λ, which isn't calculated. Correlations that make electrons heavier are left out.", "These are the figures of the magnetic order that is given, and can change much with that order.", "The remaining notes are on the crystal's structure and ground state.", "r²SCAN puts the magnetic metals Cr, Fe and Co too low in energy beside many of their compounds, so one that has been made can seem unstable, most of all where that element is among its competing phases.", "r²SCAN can give a metal moments that are too large, or that the real one lacks, and can choose the wrong order."], "caution": "The crystal's structure or ground state is in some doubt; see the notes after the results.", "structure": {"cell": {"a": 4.511, "c": 6.461}, "sites": [["Sc", "4i", 0, 0.5, 0.2386], ["Co", "1a", 0, 0, 0], ["Co", "1b", 0, 0, 0.5], ["Co", "1c", 0.5, 0.5, 0], ["Zn", "1d", 0.5, 0.5, 0.5]], "relaxed_in": "r²SCAN", "starting_structure": "a calculated one from the Alexandria database"}, "values": {"plasma_frequency_eV": 4.53, "rms_fermi_velocity_1e5_m_per_s": 4.79, "resistivity_times_mean_free_path_1e-16_ohm_m2": 12.8, "lowest_plasma_frequency_eV": 4.51, "highest_plasma_frequency_eV": 4.54, "resistivity_times_mean_free_path_along_best_axis_1e-16_ohm_m2": 12.7, "resistivity_times_mean_free_path_along_worst_axis_1e-16_ohm_m2": 13.0, "spin_polarisation_of_current_percent": 71}, "ground_state": {"method": "r²SCAN", "program": "dft", "energy_above_hull_meV_per_atom": 24, "magnetic_order": "ferromagnetic"}, "notes_on_the_results": {"notes": ["The plasma frequency is 4.54 eV in the ab plane and 4.51 along c, with a root mean square of 4.53.", "The resistivity times λ is 12.7 × 10⁻¹⁶ Ω m² in the ab plane and 13.0 along c, with a harmonic mean of 12.8.", "The mean plasma frequency is 4.19 eV for the majority spin and 1.72 eV for the minority spin, which add in squares. In these sums the two spins have 0.31 and 0.25 states per eV and atom, with root-mean-square velocities of 5.97 and 2.71 × 10⁵ m/s. With one relaxation time, the current's spin polarisation is 71%, in favour of the majority spin.", "The remaining notes are on the crystal's structure and ground state.", "Another structure of this formula, one built by analogy with a form of Sc₄Co₃Cu, in space group P4/mmm too but with its atoms arranged differently, lies 23 meV per atom below the crystal."]}, "run_times": {"this_property": ["r²SCAN single point with band energies, 8 runs (8 atoms, 640 k-points, spin-polarised): from 11 s (bands at 63 k-points) to 25 s (bands at 495 k-points) on 16 vCPUs (AMD EPYC), summing to 2.5 min.", "BoltzTraP2, band interpolation and Boltzmann transport, 4 runs (8 atoms, 11 bands): from 6 s (63 irreducible k-points) to 13 s (990 irreducible k-points) on 4 vCPUs (AMD EPYC), summing to 35 s.", "Together these used 42 vCPU-minutes."]}}